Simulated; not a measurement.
{"formula": "NH4Be2(BO3)F2", "space_group": "R3", "property": "phonon spectrum", "method": {"name": "harmonic phonons by finite displacements in r²SCAN+rVV10", "program": "The DFT code for the forces and phonopy 4.13 for the interpolation, with our own scripts for the force constants and sums", "known_error": "In our tests of r²SCAN on insulators without moments, the highest optical frequency at Γ, without any longitudinal shift, was typically 1.3% from the measured one (91 crystals) and the entropy at 298 K 1.2% (62), with nine in ten within about 6 and 4%, but one soft polar mode was 30% too low."}, "notes": ["The force constants are from frozen waves at 4 distinct wavevectors, on a superlattice that is at least 8 Å across.", "The LO–TO splitting is from Born charges and ε∞ found by perturbation theory with r²SCAN.", "The optical frequencies at Γ are without the shift of the longitudinal modes.", "The sums over the modes are given whether or not the crystal survives to each temperature, and leave out anharmonicity and thermal expansion.", "An instability between the calculated wavevectors could be missed, as could a weak one to a uniform strain.", "The Debye temperature is that of a Debye spectrum with the same mean frequency, and can lie far from the usual one, which rests on the sound waves.", "The dispersion's lines are in the reciprocal axes of the conventional cell, and run from Γ up to the wave that doubles the primitive cell. A point with * is interpolated, which is least sure for the lowest branches, and can make a real mode imaginary. At ζ = 0 the longitudinal modes have their shift for that direction. On a superlattice under 10 Å across, a low mode with * can be off by half or more, as one was in our test of HfVGe.", "Wavevectors q are in the reciprocal axes of the conventional cell.", "The remaining notes are on the crystal's structure and ground state.", "The gap in r²SCAN+rVV10 is typically 20 to 30% too narrow, by our tests."], "caution": "Some of these results are doubtful; see the notes after them.", "values": {"has_imaginary_modes": false, "highest_frequency_cm-1": 3562, "optical_frequencies_at_gamma_cm-1": [94, 94, 186, 194, 194, 235, 235, 287, 287, 342, 350, 368, 368, 407, 593, 655, 655, 719, 744, 744, 805, 805, 827, 912, 991, 1303, 1303, 1445, 1445, 1525, 1731, 1731, 3298, 3298, 3307, 3553], "highest_longitudinal_frequency_at_gamma_cm-1": 3562, "frequencies_at_zone_boundary_cm-1": {"q = (0, 0, 3/2)": [53, 53, 76, 104, 104, 167, 167, 212, 235, 235, 305, 305, 343, 358, 358, 359, 403, 595, 656, 656, 719, 744, 744, 805, 805, 873, 979, 993, 1304, 1304, 1444, 1444, 1540, 1731, 1731, 3298, 3298, 3317, 3562], "q = (1/2, 0, 1/2)": [68, 94, 126, 152, 196, 220, 233, 245, 262, 273, 309, 314, 345, 365, 397, 416, 453, 487, 521, 639, 694, 754, 759, 793, 830, 875, 898, 1058, 1343, 1400, 1437, 1487, 1504, 1718, 1738, 3272, 3298, 3378, 3549], "q = (0, 1/2, 1)": [80, 97, 125, 146, 176, 213, 234, 249, 270, 293, 297, 318, 344, 370, 397, 413, 448, 487, 520, 636, 692, 753, 760, 802, 830, 879, 894, 1058, 1344, 1402, 1437, 1475, 1507, 1716, 1743, 3271, 3298, 3378, 3550]}, "dispersion_cm-1": {"(ζ, 0, 0)": {"ζ = 0": [0, 0, 0, 94, 96, 186, 194, 197, 235, 265, 287, 290, 342, 350, 368, 380, 407, 593, 655, 657, 719, 744, 785, 805, 827, 884, 912, 991, 1303, 1387, 1445, 1467, 1525, 1731, 1731, 3298, 3307, 3330, 3553], "ζ = 3/4*": [51, 94, 121, 147, 171, 197, 209, 232, 246, 268, 290, 309, 322, 350, 372, 408, 421, 512, 579, 667, 715, 757, 761, 814, 824, 867, 923, 1022, 1324, 1376, 1440, 1463, 1523, 1725, 1736, 3283, 3298, 3355, 3554], "ζ = 3/2": [80, 97, 125, 146, 176, 213, 234, 249, 270, 293, 297, 318, 344, 370, 397, 413, 448, 487, 520, 636, 692, 753, 760, 802, 830, 879, 894, 1058, 1344, 1402, 1437, 1475, 1507, 1716, 1743, 3271, 3298, 3378, 3550]}, "(ζ, ζ, 0)": {"ζ = 0": [0, 0, 0, 94, 96, 186, 194, 197, 235, 265, 287, 290, 342, 350, 368, 380, 407, 593, 655, 657, 719, 744, 785, 805, 827, 884, 912, 991, 1303, 1387, 1445, 1467, 1525, 1731, 1731, 3298, 3307, 3330, 3553], "ζ = 1/3*": [87, 108, 117, 168, 190, 210, 230, 254, 258, 263, 305, 310, 370, 379, 391, 402, 437, 442, 617, 632, 680, 746, 765, 791, 832, 856, 891, 1064, 1373, 1383, 1444, 1475, 1501, 1727, 1731, 3269, 3299, 3381, 3549], "ζ = 1/2": [80, 97, 125, 146, 176, 213, 234, 249, 270, 293, 297, 318, 344, 370, 397, 413, 448, 487, 520, 636, 692, 753, 760, 802, 830, 879, 894, 1058, 1344, 1402, 1437, 1475, 1507, 1716, 1743, 3271, 3298, 3378, 3550]}, "(0, 0, ζ)": {"ζ = 0": [0, 0, 0, 94, 94, 194, 194, 231, 235, 235, 287, 287, 342, 351, 368, 368, 407, 595, 655, 655, 721, 744, 744, 805, 805, 871, 981, 993, 1303, 1303, 1445, 1445, 1541, 1731, 1731, 3298, 3298, 3317, 3562], "ζ = 3/4*": [33, 48, 52, 73, 125, 157, 199, 222, 232, 236, 293, 298, 342, 355, 363, 365, 405, 595, 655, 656, 720, 744, 744, 804, 805, 872, 980, 993, 1303, 1304, 1444, 1445, 1541, 1730, 1731, 3298, 3298, 3317, 3562], "ζ = 3/2": [53, 53, 76, 104, 104, 167, 167, 212, 235, 235, 305, 305, 343, 358, 358, 359, 403, 595, 656, 656, 719, 744, 744, 805, 805, 873, 979, 993, 1304, 1304, 1444, 1444, 1540, 1731, 1731, 3298, 3298, 3317, 3562]}}, "density_of_states": {"bin_width_cm-1": 200, "percent_of_modes": [14, 25, 9, 12, 9, 2, 5, 8, 5, 0, 0, 0, 0, 0, 0, 0, 8, 3]}, "mean_frequency_cm-1": 944, "mean_frequency_by_element_cm-1": {"N": 643, "H": 1749, "Be": 705, "B": 936, "O": 572, "F": 283}, "debye_temperature_of_the_mean_frequency_K": 1811, "widest_gap_cm-1": 1526, "branch_groups": [{"branches": 20, "range_cm-1": [0, 668], "kinetic_energy_percent": {"F": 28, "O": 28, "H": 18, "N": 12}}, {"branches": 1, "range_cm-1": [680, 721], "kinetic_energy_percent": {"B": 37, "Be": 33, "O": 24}}, {"branches": 4, "range_cm-1": [744, 841], "kinetic_energy_percent": {"Be": 56, "O": 33}}, {"branches": 1, "range_cm-1": [853, 884], "kinetic_energy_percent": {"Be": 49, "O": 44}}, {"branches": 1, "range_cm-1": [891, 981], "kinetic_energy_percent": {"Be": 69, "F": 15, "O": 14}}, {"branches": 1, "range_cm-1": [991, 1064], "kinetic_energy_percent": {"O": 78, "Be": 21}}, {"branches": 2, "range_cm-1": [1303, 1402], "kinetic_energy_percent": {"B": 69, "O": 25}}, {"branches": 2, "range_cm-1": [1437, 1487], "kinetic_energy_percent": {"H": 84, "N": 12}}, {"branches": 1, "range_cm-1": [1501, 1541], "kinetic_energy_percent": {"H": 85, "N": 12}}, {"branches": 2, "range_cm-1": [1716, 1743], "kinetic_energy_percent": {"H": 100}}, {"branches": 2, "range_cm-1": [3269, 3307], "kinetic_energy_percent": {"H": 95}}, {"branches": 1, "range_cm-1": [3317, 3381], "kinetic_energy_percent": {"H": 92}}, {"branches": 1, "range_cm-1": [3549, 3562], "kinetic_energy_percent": {"H": 93}}], "zero_point_energy_meV_per_atom": 175.5, "vibrational_free_energy_meV_per_atom": {"50 K": 175, "100 K": 175, "200 K": 169, "298 K": 160, "600 K": 106, "1000 K": -8}, "vibrational_entropy_J_per_K_mol_atoms": {"50 K": 0.7, "100 K": 2.7, "200 K": 7.4, "298 K": 11.7, "600 K": 22.2, "1000 K": 32.0}, "isochoric_heat_capacity_J_per_K_mol_atoms": {"50 K": 1.6, "100 K": 4.6, "200 K": 9.2, "298 K": 12.3, "600 K": 17.5, "1000 K": 20.6}, "isochoric_specific_heat_at_298_K_J_per_g_K": 1.2, "mean_on_site_force_constant_N_per_m": {"N": 1072, "H": 270, "Be": 292, "B": 682, "O": 421, "F": 133}, "rms_displacement_along_one_axis_at_298_K_Å": {"N": 0.132, "H": 0.219, "Be": 0.093, "B": 0.084, "O": 0.101, "F": 0.131}, "rms_displacement_along_one_axis_at_0_K_Å": {"N": 0.074, "H": 0.158, "Be": 0.06, "B": 0.053, "O": 0.057, "F": 0.069}, "rms_displacement_by_axis_at_298_K_Å": {"N": {"c": 0.144, "perpendicular to c": 0.125}, "H": {"c": 0.228, "perpendicular to c": 0.215}, "Be": {"c": 0.121, "perpendicular to c": 0.075}, "B": {"c": 0.116, "perpendicular to c": 0.063}, "O": {"c": 0.149, "perpendicular to c": 0.064}, "F": {"c": 0.118, "perpendicular to c": 0.137}}}, "structure": {"cell": {"a": 4.439, "c": 18.847}, "sites": [["N", "3a", 0, 0, 0], ["H", "3a", 0, 0, 0.0538], ["H", "9b", 0.08, 0.5424, 0.6493], ["Be", "3a", 0, 0, 0.1939], ["Be", "3a", 0, 0, 0.8011], ["B", "3a", 0, 0, 0.4986], ["O", "9b", 0.025, 0.6679, 0.1653], ["F", "3a", 0, 0, 0.2762], ["F", "3a", 0, 0, 0.7213]], "relaxed_in": "r²SCAN+rVV10", "starting_structure": "a calculated one from the Open Quantum Materials Database"}, "ground_state": {"method": "r²SCAN+rVV10", "program": "dft", "energy_above_hull_meV_per_atom": 0, "magnetic_order": "none"}, "notes_on_the_results": {"notes": ["The zone's boundary is listed only where a wave doubles the cell. The softest mode there has 61% of its kinetic energy on O, 14% on Be, 11% on B and 11% on F, and moves the atoms mostly perpendicular to c. O moves furthest.", "The displacements are rough, since they rest on long waves that slide layers, chains or molecules past one another."]}, "run_times": {"this_property": ["r²SCAN+rVV10 single point, 27 runs (13 atoms, 128 k-points): 8 to 14 s each on 4 vCPUs (AMD EPYC), summing to 5.4 min.", "r²SCAN+rVV10 single point, 91 runs (26 atoms, 64 k-points): 6 to 13 s each on 16 vCPUs (AMD EPYC), summing to 13 min.", "r²SCAN DFPT permittivity and Born charges with their ground state (13 atoms, 81 k-points, further k-points of its own for the field's response): 9 s on 16 vCPUs (AMD EPYC).", "phonopy, phonon spectrum and thermal properties from given force constants (13 atoms): 9 s on 4 vCPUs (AMD EPYC).", "phonopy, phonon density of states from given force constants (13 atoms): 5 s on 4 vCPUs (AMD EPYC).", "phonopy, phonon dispersion from given force constants (13 atoms): 2 s on 4 vCPUs (AMD EPYC).", "Together these used 3.9 vCPU-hours."]}}